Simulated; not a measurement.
{"material": "Sc₃CoC₄ on Ge(110)", "family": "metallic compounds on silicon and germanium", "design": {"semiconductor": "Ge", "face": "(110)", "contact": "Sc3CoC4"}, "name": "Sc₃CoC₄ on Ge(110)", "semiconductor": "Ge", "semiconductor_face": "(110)", "contact": "Sc3CoC4", "contact_structure": "relaxed from COD 4109719", "contact_space_group": "Immm", "spin": "none, so any magnetic order is left out", "terminating_element": null, "segregated_element": null, "method": "Periodic cells of alternating semiconductor and contact, each with two interfaces and its own orientation of the contact, which takes the strain. The learned potential PET-MAD chose each cell's endings and arrangement. Our DFT code then relaxed all but the semiconductor's middle in r²SCAN (PAW, 480 eV). A barrier joins r²SCAN's Fermi level to the bulk's HSE06 band edges through the electrostatic potential in that middle, with spin–orbit coupling in the valence edge. It and the interface energy are means of the cell's two interfaces. The interface energy is against the bulk semiconductor and the strained contact, whose strain energy is the learned potential's, at the chemical potentials given, which are in the middle of any range that is left free, and against the pure element for any added atoms. That with no reservoir has each cell at the potentials that favour it least, of those that the two crystals allow. A relaxation has settled once its forces are under 0.12 eV/Å and the next step promises under 0.03 eV, or once they are under 0.35 eV/Å and two steps have gained under 0.03 eV.", "check_against_measurements": {"summary": "This method failed its comparison with measurements on such contacts. Against published barriers of 12 compound contacts on Si and Ge, half of them sputtered nitrides and most with one reading, it was 0.30 eV off (root mean square). The difference between two contacts was 0.36 eV off, which is worse than the 0.26 eV of predicting none, and had the right sign in only 7 of 18 pairs that differ by 0.2 eV or more. Three of the nitrides, including the worst miss, had an amorphous layer at the interface, which the calculation lacks, but it fails without them too. SiGe and interface energies are unchecked. So these values are this method's, and aren't known to be a real contact's.", "properties": {}}, "known_limit": "In the comparison with measurements, six of the seven contacts on Ge whose electron barriers were calculated under 0.35 eV measure 0.49 to 0.60 eV. So a low calculated electron barrier on Ge, or a high one for holes, is probably not a real contact's.", "notes": ["every interface is clean and at 0 K; the search lets the outer 3 to 4 Å of each crystal mix, which for a reactive metal can take up most or all of the contact, as that may be only 11 Å thick", "the search is short and can miss the lowest arrangement, and the barriers have no image lowering or band bending", "the k-mesh is shifted to leave out the zone's centre, so states at a band's very edge aren't sampled; a negative barrier means that the Fermi level lies in the band, and its size is rough", "VASP supplied the band edges' small steps from the k-mesh to the true extrema, and the spin–orbit shift"], "caution": "Some of these results are doubtful; see the notes after them.", "electron_barrier_eV": 0.54, "hole_barrier_eV": 0.11, "hse06_band_gap_eV": 0.65, "interface_energy_J_per_m2": 0.18, "interface_energy_with_no_reservoir_J_per_m2": 1.34, "values_are": "means over the cells", "cells_without_a_result": 0, "barrier_standard_error_eV": 0.17, "barrier_standard_error_is": "from the difference between a cell's two interfaces", "chemical_potentials_against_the_elements_eV": {"Ge": 0.0, "Sc": -0.54, "Co": -1.63, "C": -0.41}, "cells": [{"contact_face": "(001)", "contact_strains_percent": [5.8, -3.1], "area_angstrom2": 91.1, "formula": "C48Co12Ge116Sc49", "electron_barrier_eV": 0.47, "hole_barrier_eV": 0.19, "interface_energy_J_per_m2": -0.05, "rough_electron_barriers_at_the_semiconductors_upper_and_lower_faces_from_the_field_in_its_middle_eV": [0.18, 0.75], "k_mesh": [4, 2, 1], "largest_force_eV_per_angstrom": 0.089, "relaxation_settled": true, "thickest_mixed_layer_angstrom": 2.0, "contact_atoms": 109, "contact_atoms_over_3.6_angstrom_from_the_semiconductors": 84, "structure_from_the_learned_potential": {"lattice_angstrom": [[4.013, 5.676, 0.0], [-12.04, 5.676, 0.0], [-4.917, 2.932, 43.725]], "species": ["C", "C", "C", "C", "C", "C", "C", "C", "C", "C", "C", "C", "Sc", "Sc", "Sc", "Sc", "Sc", "Sc", "Sc", "Sc", "Sc", "Sc", "Sc", "Sc", "Ge", "Ge", "Ge", "Ge", "Ge", "Ge", "Ge", "Ge", "Ge", "Ge", "Ge", "Ge", "Ge", "Ge", "Ge", "Ge", "Ge", "Ge", "Ge", "Ge", "Ge", "Ge", "Ge", "Ge", "Ge", "Ge", "Ge", "Ge", "Ge", "Ge", "Ge", "Ge", "Ge", "Ge", "Ge", "Ge", "Ge", "Ge", "Ge", "Ge", "Ge", "Ge", "Ge", "Ge", "Ge", "Ge", "Ge", "Ge", "Ge", "Ge", "Ge", "Ge", "Ge", "Ge", "Ge", "Ge", "Ge", "Ge", "Ge", "Ge", "Ge", "Ge", "Ge", "Ge", "Ge", "Ge", "Ge", "Ge", "Ge", "Ge", "Ge", "Ge", "Ge", "Ge", "Ge", "Ge", "Ge", "Ge", "Ge", "Ge", "Ge", "Ge", "Ge", "Ge", "Ge", "Ge", "Ge", "Ge", "Ge", "Ge", "Ge", "Ge", "Ge", "Ge", "Ge", "Ge", "Ge", "Ge", "Ge", "Ge", "Ge", "Ge", "Ge", "Ge", "Ge", "Ge", "Ge", "Ge", "Ge", "Ge", "Sc", "Ge", "Ge", "Ge", "Ge", "Ge", "Ge", "Sc", "Sc", "Sc", "Sc", "Sc", "Sc", "Sc", "Sc", "Sc", "Sc", "Sc", "Sc", "C", "C", "C", "C", "C", "C", "C", "C", "C", "C", "C", "C", "Co", "Co", "Co", "Co", "Co", "Co", "Sc", "Sc", "Sc", "Sc", "Sc", "Sc", "C", "C", "C", "C", "C", "C", "C", "C", "C", "C", "C", "C", "Sc", "Sc", "Sc", "Sc", "Sc", "Sc", "Sc", "Sc", "Sc", "Sc", "Sc", "Sc", "C", "C", "C", "C", "C", "C", "C", "C", "C", "C", "C", "C", "Co", "Co", "Co", "Co", "Co", "Co", "Sc", "Sc", "Sc", "Sc", "Sc", "Sc"], "cartesian_positions_angstrom": [[1.898, 4.475, -17.384], [-7.899, 8.307, -17.38], [-8.806, 4.46, -17.358], [-1.206, 2.645, -17.359], [0.822, 5.454, -17.362], [-6.824, 7.327, -17.356], [-9.86, 5.461, -17.35], [-0.154, 1.644, -17.353], [-2.537, 8.308, -17.314], [-3.462, 4.471, -17.316], [-4.512, 5.46, -17.301], [-1.488, 7.318, -17.302], [-10.049, 7.792, -16.804], [-7.992, 10.66, -16.804], [-6.658, 4.965, -16.744], [-3.355, 2.133, -16.746], [-4.688, 7.77, -16.718], [-1.312, 5.002, -16.721], [1.466, 4.9, -15.133], [-7.467, 7.885, -15.129], [-9.266, 4.889, -15.093], [-0.749, 2.218, -15.093], [-3.913, 4.886, -14.936], [-2.088, 7.894, -14.935], [-10.17, 7.472, -14.174], [-7.872, 10.987, -14.171], [-3.321, 1.834, -14.122], [-6.696, 5.274, -14.117], [-4.952, 7.459, -14.068], [-1.046, 5.323, -14.069], [-1.919, 8.386, -12.129], [-4.098, 4.391, -12.13], [-0.219, 4.184, -12.054], [-5.797, 8.589, -12.054], [-2.267, 2.752, -12.033], [1.947, 2.897, -12.031], [-7.762, 4.352, -12.032], [-7.961, 9.878, -12.031], [-2.076, 1.304, -10.072], [-7.954, 5.795, -10.07], [-2.026, 7.112, -10.048], [-3.989, 5.662, -10.046], [-10.04, 7.112, -10.046], [-8.018, 11.336, -10.045], [-5.915, 7.163, -10.031], [-0.101, 5.61, -10.03], [-2.037, 2.776, -8.064], [-7.994, 4.319, -8.064], [-2.004, 8.516, -8.035], [-4.013, 4.256, -8.035], [1.999, 2.84, -8.026], [-5.981, 8.554, -8.02], [-8.017, 9.931, -8.025], [-0.037, 4.218, -8.02], [-6.02, 7.095, -6.02], [-2.007, 7.095, -6.02], [-10.033, 7.095, -6.02], [-2.007, 1.419, -6.02], [-8.027, 5.676, -6.02], [-4.013, 5.676, -6.02], [0.0, 0.0, -6.02], [0.0, 5.676, -6.02], [-8.027, 4.257, -4.013], [-4.013, 4.257, -4.013], [-8.027, 9.932, -4.013], [0.0, 4.257, -4.013], [-6.02, 8.514, -4.013], [-6.02, 2.838, -4.013], [2.007, 2.838, -4.013], [-2.007, 2.838, -4.013], [-6.02, 7.095, -2.007], [-2.007, 7.095, -2.007], [-10.033, 7.095, -2.007], [-2.007, 1.419, -2.007], [-8.027, 5.676, -2.007], [-4.013, 5.676, -2.007], [0.0, 0.0, -2.007], [0.0, 5.676, -2.007], [-8.027, 4.257, 0.0], [-4.013, 4.257, 0.0], [-8.027, 9.932, 0.0], [0.0, 4.257, 0.0], [-6.02, 8.514, 0.0], [-6.02, 2.838, 0.0], [2.007, 2.838, 0.0], [-2.007, 2.838, 0.0], [-6.02, 7.095, 2.007], [-2.007, 7.095, 2.007], [-10.033, 7.095, 2.007], [-2.007, 1.419, 2.007], [-8.027, 5.676, 2.007], [-4.013, 5.676, 2.007], [0.0, 0.0, 2.007], [0.0, 5.676, 2.007], [-8.027, 4.257, 4.013], [-4.013, 4.257, 4.013], [-8.027, 9.932, 4.013], [0.0, 4.257, 4.013], [-6.02, 8.514, 4.013], [-6.02, 2.838, 4.013], [2.007, 2.838, 4.013], [-2.007, 2.838, 4.013], [-6.02, 7.095, 6.02], [-2.007, 7.095, 6.02], [-10.033, 7.095, 6.02], [-2.007, 1.419, 6.02], [-8.027, 5.676, 6.02], [-4.013, 5.676, 6.02], [0.0, 0.0, 6.02], [0.0, 5.676, 6.02], [-8.011, 4.177, 7.951], [0.004, 4.249, 8.033], [-6.052, 8.534, 8.015], [-4.048, 4.234, 8.036], [-9.994, 8.55, 8.035], [-2.025, 2.841, 8.035], [-8.015, 10.016, 8.076], [-2.001, 8.426, 8.087], [-8.001, 5.596, 9.911], [-5.999, 7.138, 10.019], [0.01, 5.646, 10.057], [-9.956, 7.165, 10.079], [0.016, 0.161, 10.065], [-4.114, 5.589, 10.084], [-2.059, 1.482, 10.086], [-2.067, 6.948, 10.101], [-7.876, 10.16, 12.083], [-7.923, 4.216, 12.091], [-0.035, 4.263, 12.096], [-2.118, 2.913, 12.112], [-5.905, 8.638, 12.137], [-9.907, 8.684, 12.135], [-2.13, 8.257, 12.169], [-4.26, 4.25, 12.179], [-7.684, 6.814, 12.294], [-5.381, 5.501, 14.075], [-10.916, 5.3, 14.234], [-3.552, 7.61, 14.239], [-0.068, 5.327, 14.262], [-2.347, 1.888, 14.283], [-9.16, 7.703, 14.32], [-8.181, 4.973, 15.101], [-6.304, 8.043, 15.108], [-0.976, 7.94, 15.177], [-2.826, 4.985, 15.21], [2.545, 4.994, 15.255], [0.33, 2.267, 15.265], [-5.562, 5.09, 16.813], [-3.575, 7.904, 16.866], [-6.896, 10.736, 16.882], [-0.21, 5.068, 16.903], [-2.263, 2.217, 16.91], [-8.932, 7.88, 16.926], [-8.758, 5.558, 17.43], [-5.728, 7.414, 17.426], [-7.704, 4.568, 17.433], [-0.392, 7.402, 17.451], [-6.775, 8.408, 17.451], [-5.44, 2.742, 17.453], [-3.435, 5.538, 17.457], [0.961, 1.738, 17.484], [-2.356, 4.567, 17.478], [1.932, 5.553, 17.486], [-0.11, 2.722, 17.502], [2.996, 4.562, 17.503], [-6.571, 3.66, 18.936], [-9.925, 6.475, 18.964], [-1.232, 3.646, 18.973], [-4.58, 6.472, 18.936], [-7.907, 9.328, 18.969], [0.774, 6.48, 18.968], [-7.237, 6.47, 18.967], [1.448, 3.637, 18.998], [-1.907, 6.483, 18.972], [-5.231, 9.315, 18.966], [-0.556, 0.799, 18.991], [-3.916, 3.652, 18.972], [-7.692, 4.593, 20.41], [1.004, 1.748, 20.435], [-2.347, 4.593, 20.419], [-5.685, 7.427, 20.409], [3.011, 4.591, 20.433], [-0.339, 7.428, 20.415], [-5.466, 2.699, 20.412], [-8.808, 5.539, 20.415], [-0.113, 2.695, 20.436], [-3.461, 5.539, 20.416], [-6.798, 8.375, 20.415], [1.893, 5.536, 20.433], [-5.578, 5.064, 21.188], [-8.918, 7.896, 21.198], [-0.226, 5.058, 21.193], [-3.572, 7.902, 21.179], [-6.91, 10.735, 21.203], [-2.234, 2.22, 21.193], [-8.253, 5.059, 22.652], [0.446, 2.218, 22.664], [-2.904, 5.063, 22.649], [-6.246, 7.897, 22.649], [2.453, 5.056, 22.66], [-0.897, 7.9, 22.647], [-6.134, 5.543, 23.418], [-9.475, 8.379, 23.438], [-0.779, 5.538, 23.417], [-4.128, 8.382, 23.412], [-11.48, 5.537, 23.44], [-2.788, 2.701, 23.42], [-8.363, 7.432, 23.437], [0.335, 4.591, 23.422], [-3.016, 7.433, 23.411], [-6.354, 10.266, 23.439], [-1.674, 1.754, 23.424], [-5.02, 4.593, 23.416], [-7.247, 6.496, 24.893], [1.453, 3.654, 24.896], [-1.898, 6.486, 24.858], [-5.246, 9.318, 24.891], [-0.559, 0.8, 24.898], [-3.904, 3.648, 24.865], [-7.914, 9.316, 24.89], [0.79, 6.469, 24.868], [-6.588, 3.653, 24.863], [-9.921, 6.478, 24.887], [-1.218, 3.633, 24.867], [-4.583, 6.492, 24.864]]}, "structure_relaxed_in_r2scan": {"lattice_angstrom": [[4.013, 5.676, 0.0], [-12.04, 5.676, 0.0], [-4.913, 2.93, 43.697]], "species": ["C", "C", "C", "C", "C", "C", "C", "C", "C", "C", "C", "C", "Sc", "Sc", "Sc", "Sc", "Sc", "Sc", "Sc", "Sc", "Sc", "Sc", "Sc", "Sc", "Ge", "Ge", "Ge", "Ge", "Ge", "Ge", "Ge", "Ge", "Ge", "Ge", "Ge", "Ge", "Ge", "Ge", "Ge", "Ge", "Ge", "Ge", "Ge", "Ge", "Ge", "Ge", "Ge", "Ge", "Ge", "Ge", "Ge", "Ge", "Ge", "Ge", "Ge", "Ge", "Ge", "Ge", "Ge", "Ge", "Ge", "Ge", "Ge", "Ge", "Ge", "Ge", "Ge", "Ge", "Ge", "Ge", "Ge", "Ge", "Ge", "Ge", "Ge", "Ge", "Ge", "Ge", "Ge", "Ge", "Ge", "Ge", "Ge", "Ge", "Ge", "Ge", "Ge", "Ge", "Ge", "Ge", "Ge", "Ge", "Ge", "Ge", "Ge", "Ge", "Ge", "Ge", "Ge", "Ge", "Ge", "Ge", "Ge", "Ge", "Ge", "Ge", "Ge", "Ge", "Ge", "Ge", "Ge", "Ge", "Ge", "Ge", "Ge", "Ge", "Ge", "Ge", "Ge", "Ge", "Ge", "Ge", "Ge", "Ge", "Ge", "Ge", "Ge", "Ge", "Ge", "Ge", "Ge", "Ge", "Ge", "Ge", "Sc", "Ge", "Ge", "Ge", "Ge", "Ge", "Ge", "Sc", "Sc", "Sc", "Sc", "Sc", "Sc", "Sc", "Sc", "Sc", "Sc", "Sc", "Sc", "C", "C", "C", "C", "C", "C", "C", "C", "C", "C", "C", "C", "Co", "Co", "Co", "Co", "Co", "Co", "Sc", "Sc", "Sc", "Sc", "Sc", "Sc", "C", "C", "C", "C", "C", "C", "C", "C", "C", "C", "C", "C", "Sc", "Sc", "Sc", "Sc", "Sc", "Sc", "Sc", "Sc", "Sc", "Sc", "Sc", "Sc", "C", "C", "C", "C", "C", "C", "C", "C", "C", "C", "C", "C", "Co", "Co", "Co", "Co", "Co", "Co", "Sc", "Sc", "Sc", "Sc", "Sc", "Sc"], "cartesian_positions_angstrom": [[1.9, 4.475, -17.391], [-7.905, 8.305, -17.389], [-8.808, 4.458, -17.372], [-1.207, 2.647, -17.374], [0.828, 5.444, -17.362], [-6.83, 7.338, -17.358], [-9.862, 5.443, -17.351], [-0.155, 1.66, -17.353], [-2.558, 8.302, -17.321], [-3.444, 4.476, -17.321], [-4.51, 5.431, -17.283], [-1.49, 7.349, -17.284], [-10.054, 7.801, -16.79], [-7.99, 10.657, -16.79], [-6.67, 4.983, -16.737], [-3.344, 2.121, -16.739], [-4.702, 7.79, -16.706], [-1.299, 4.989, -16.708], [1.491, 4.911, -15.152], [-7.494, 7.87, -15.15], [-9.273, 4.861, -15.122], [-0.743, 2.243, -15.123], [-3.933, 4.892, -14.956], [-2.069, 7.885, -14.958], [-10.193, 7.409, -14.154], [-7.852, 11.041, -14.154], [-3.312, 1.854, -14.123], [-6.705, 5.247, -14.122], [-5.021, 7.424, -14.048], [-0.983, 5.353, -14.049], [-1.926, 8.378, -12.139], [-4.088, 4.396, -12.139], [-0.227, 4.182, -12.012], [-5.785, 8.593, -12.012], [-2.28, 2.741, -11.979], [1.947, 2.892, -12.022], [-7.745, 4.358, -11.979], [-7.96, 9.882, -12.023], [-2.063, 1.285, -10.036], [-7.964, 5.812, -10.036], [-2.026, 7.113, -10.041], [-3.99, 5.66, -10.041], [-10.045, 7.121, -10.027], [-8.009, 11.328, -10.027], [-5.915, 7.162, -9.988], [-0.1, 5.612, -9.988], [-2.039, 2.782, -8.053], [-7.991, 4.314, -8.053], [-2.002, 8.514, -8.034], [-4.016, 4.257, -8.035], [1.998, 2.845, -8.017], [-5.982, 8.561, -8.002], [-8.015, 9.927, -8.018], [-0.035, 4.211, -8.003], [-6.02, 7.095, -6.02], [-2.007, 7.095, -6.02], [-10.033, 7.095, -6.02], [-2.007, 1.419, -6.02], [-8.027, 5.676, -6.02], [-4.013, 5.676, -6.02], [0.0, 0.0, -6.02], [0.0, 5.676, -6.02], [-8.027, 4.257, -4.013], [-4.013, 4.257, -4.013], [-8.027, 9.932, -4.013], [0.0, 4.257, -4.013], [-6.02, 8.514, -4.013], [-6.02, 2.838, -4.013], [2.007, 2.838, -4.013], [-2.007, 2.838, -4.013], [-6.02, 7.095, -2.007], [-2.007, 7.095, -2.007], [-10.033, 7.095, -2.007], [-2.007, 1.419, -2.007], [-8.027, 5.676, -2.007], [-4.013, 5.676, -2.007], [0.0, 0.0, -2.007], [0.0, 5.676, -2.007], [-8.027, 4.257, 0.0], [-4.013, 4.257, 0.0], [-8.027, 9.932, 0.0], [0.0, 4.257, 0.0], [-6.02, 8.514, 0.0], [-6.02, 2.838, 0.0], [2.007, 2.838, 0.0], [-2.007, 2.838, 0.0], [-6.02, 7.095, 2.007], [-2.007, 7.095, 2.007], [-10.033, 7.095, 2.007], [-2.007, 1.419, 2.007], [-8.027, 5.676, 2.007], [-4.013, 5.676, 2.007], [0.0, 0.0, 2.007], [0.0, 5.676, 2.007], [-8.027, 4.257, 4.013], [-4.013, 4.257, 4.013], [-8.027, 9.932, 4.013], [0.0, 4.257, 4.013], [-6.02, 8.514, 4.013], [-6.02, 2.838, 4.013], [2.007, 2.838, 4.013], [-2.007, 2.838, 4.013], [-6.02, 7.095, 6.02], [-2.007, 7.095, 6.02], [-10.033, 7.095, 6.02], [-2.007, 1.419, 6.02], [-8.027, 5.676, 6.02], [-4.013, 5.676, 6.02], [0.0, 0.0, 6.02], [0.0, 5.676, 6.02], [-8.018, 4.184, 7.947], [0.001, 4.244, 8.029], [-6.06, 8.536, 8.012], [-4.044, 4.231, 8.02], [-10.003, 8.542, 8.04], [-2.027, 2.838, 8.031], [-8.023, 10.013, 8.072], [-2.007, 8.435, 8.076], [-8.007, 5.599, 9.908], [-6.01, 7.133, 9.998], [0.001, 5.646, 10.034], [-9.973, 7.148, 10.067], [0.004, 0.133, 10.072], [-4.111, 5.6, 10.038], [-2.064, 1.476, 10.068], [-2.067, 6.959, 10.079], [-7.904, 10.134, 12.096], [-7.958, 4.217, 12.075], [-0.08, 4.279, 12.082], [-2.149, 2.895, 12.1], [-5.932, 8.598, 12.104], [-9.952, 8.685, 12.127], [-2.15, 8.268, 12.15], [-4.283, 4.267, 12.134], [-7.748, 6.823, 12.291], [-5.306, 5.464, 14.085], [-10.902, 5.248, 14.238], [-3.538, 7.654, 14.242], [-0.022, 5.373, 14.246], [-2.372, 1.823, 14.272], [-9.167, 7.733, 14.316], [-8.168, 4.973, 15.1], [-6.309, 8.022, 15.124], [-0.968, 7.964, 15.233], [-2.782, 5.021, 15.245], [2.575, 4.97, 15.264], [0.331, 2.248, 15.268], [-5.536, 5.072, 16.806], [-3.56, 7.896, 16.868], [-6.9, 10.743, 16.875], [-0.195, 5.056, 16.892], [-2.254, 2.23, 16.898], [-8.932, 7.898, 16.905], [-8.758, 5.531, 17.42], [-5.705, 7.444, 17.429], [-7.687, 4.581, 17.433], [-0.377, 7.411, 17.469], [-6.782, 8.388, 17.458], [-5.434, 2.73, 17.482], [-3.417, 5.542, 17.47], [0.962, 1.742, 17.486], [-2.353, 4.566, 17.491], [1.93, 5.534, 17.494], [-0.103, 2.717, 17.506], [3.005, 4.572, 17.516], [-6.567, 3.65, 18.927], [-9.915, 6.481, 18.944], [-1.226, 3.642, 18.961], [-4.576, 6.478, 18.925], [-7.906, 9.319, 18.958], [0.78, 6.479, 18.956], [-7.236, 6.478, 18.952], [1.453, 3.641, 18.993], [-1.896, 6.481, 18.973], [-5.229, 9.322, 18.958], [-0.556, 0.803, 18.984], [-3.901, 3.652, 18.979], [-7.682, 4.6, 20.396], [1.015, 1.754, 20.419], [-2.335, 4.6, 20.411], [-5.681, 7.429, 20.396], [3.024, 4.596, 20.422], [-0.326, 7.434, 20.405], [-5.469, 2.692, 20.404], [-8.806, 5.538, 20.398], [-0.115, 2.687, 20.419], [-3.463, 5.536, 20.405], [-6.803, 8.366, 20.4], [1.892, 5.528, 20.42], [-5.576, 5.07, 21.174], [-8.912, 7.896, 21.185], [-0.22, 5.06, 21.184], [-3.571, 7.907, 21.167], [-6.903, 10.738, 21.186], [-2.228, 2.222, 21.186], [-8.251, 5.064, 22.641], [0.454, 2.219, 22.651], [-2.9, 5.068, 22.633], [-6.244, 7.904, 22.64], [2.461, 5.057, 22.649], [-0.893, 7.905, 22.632], [-6.142, 5.53, 23.408], [-9.477, 8.373, 23.432], [-0.785, 5.524, 23.406], [-4.133, 8.375, 23.402], [-11.484, 5.526, 23.428], [-2.796, 2.688, 23.412], [-8.354, 7.437, 23.427], [0.345, 4.59, 23.41], [-3.005, 7.441, 23.399], [-6.347, 10.264, 23.43], [-1.66, 1.761, 23.413], [-5.009, 4.601, 23.406], [-7.247, 6.489, 24.884], [1.46, 3.646, 24.894], [-1.895, 6.481, 24.849], [-5.246, 9.317, 24.889], [-0.553, 0.8, 24.888], [-3.902, 3.645, 24.859], [-7.912, 9.32, 24.873], [0.785, 6.472, 24.837], [-6.581, 3.65, 24.838], [-9.919, 6.48, 24.866], [-1.222, 3.64, 24.841], [-4.575, 6.494, 24.835]]}}, {"contact_face": "(110)", "contact_strains_percent": [2.9, 1.1], "area_angstrom2": 68.3, "formula": "C36Co8Ge90Sc34", "electron_barrier_eV": 0.62, "hole_barrier_eV": 0.04, "interface_energy_J_per_m2": 0.41, "rough_electron_barriers_at_the_semiconductors_upper_and_lower_faces_from_the_field_in_its_middle_eV": [0.42, 0.82], "k_mesh": [6, 2, 1], "largest_force_eV_per_angstrom": 0.105, "relaxation_settled": true, "thickest_mixed_layer_angstrom": 2.2, "contact_atoms": 78, "contact_atoms_over_3.6_angstrom_from_the_semiconductors": 53, "structure_from_the_learned_potential": {"lattice_angstrom": [[0.0, 5.676, 0.0], [-12.04, 0.0, 0.0], [-4.973, -2.325, 44.026]], "species": ["C", "C", "C", "C", "Sc", "Sc", "Sc", "Sc", "C", "C", "C", "C", "Co", "Sc", "Sc", "Co", "C", "C", "C", "C", "Sc", "Sc", "Sc", "Sc", "Ge", "Ge", "Sc", "Ge", "Ge", "Ge", "Ge", "Ge", "Sc", "Ge", "Ge", "Ge", "Ge", "Ge", "Ge", "Ge", "Ge", "Ge", "Ge", "Ge", "Ge", "Ge", "Ge", "Ge", "Ge", "Ge", "Ge", "Ge", "Ge", "Ge", "Ge", "Ge", "Ge", "Ge", "Ge", "Ge", "Ge", "Ge", "Ge", "Ge", "Ge", "Ge", "Ge", "Ge", "Ge", "Ge", "Ge", "Ge", "Ge", "Ge", "Ge", "Ge", "Ge", "Ge", "Ge", "Ge", "Ge", "Ge", "Ge", "Ge", "Ge", "Ge", "Ge", "Ge", "Ge", "Ge", "Ge", "Ge", "Ge", "Ge", "Ge", "Ge", "Ge", "Ge", "Ge", "Ge", "Ge", "Ge", "Ge", "Ge", "Ge", "Ge", "Ge", "Ge", "Ge", "Ge", "Ge", "Ge", "Ge", "Ge", "Sc", "Ge", "Sc", "Ge", "Sc", "Sc", "C", "C", "Sc", "Sc", "Sc", "Sc", "C", "C", "C", "C", "C", "C", "Co", "Co", "Sc", "Sc", "C", "C", "C", "C", "Sc", "Sc", "Sc", "Sc", "C", "C", "C", "C", "Co", "Co", "Sc", "Sc", "C", "C", "C", "C", "Sc", "Sc", "Sc", "Sc", "C", "C", "C", "C", "Co", "Co", "Sc", "Sc"], "cartesian_positions_angstrom": [[-5.418, 0.839, -19.298], [-8.383, 0.854, -19.282], [-2.343, 3.704, -19.229], [-11.447, 3.723, -19.211], [-3.142, 1.423, -18.791], [-4.619, 4.28, -18.815], [-9.167, 4.297, -18.798], [-10.652, 1.459, -18.779], [-5.421, 1.984, -18.398], [-2.369, 4.817, -18.3], [-8.37, 1.998, -18.375], [-11.424, 4.833, -18.287], [-6.891, 3.162, -17.565], [-6.894, 0.282, -17.554], [-0.901, 3.072, -17.435], [-0.873, 0.224, -17.326], [-2.488, 1.486, -16.679], [-5.417, 4.321, -16.68], [-8.347, 4.354, -16.662], [-11.31, 1.548, -16.656], [-4.739, 2.244, -16.262], [-9.029, 2.299, -16.223], [-3.361, 5.119, -16.108], [-10.419, 5.186, -16.109], [-0.915, 4.793, -15.132], [-2.389, 2.418, -14.907], [-6.844, 4.455, -14.934], [-11.448, 2.672, -14.998], [-6.941, 1.613, -14.454], [-9.161, 0.603, -13.615], [-4.528, 0.846, -13.68], [-0.725, 1.515, -13.248], [-11.455, 4.6, -12.797], [-5.77, 2.667, -12.302], [-8.139, 4.302, -12.196], [-3.939, 4.444, -12.224], [-9.897, 2.471, -12.074], [-1.673, 3.33, -11.726], [-6.049, 1.445, -10.114], [-0.075, 5.562, -10.19], [-8.027, 5.608, -10.068], [-4.012, 0.067, -10.094], [-1.966, 1.52, -10.016], [-10.051, 1.316, -9.945], [-6.004, 2.831, -8.061], [-8.008, 4.237, -8.03], [-0.011, 4.295, -8.061], [-4.004, 4.292, -8.068], [-10.047, 2.845, -8.025], [-2.001, 2.861, -7.981], [-2.007, 1.419, -6.02], [-10.033, 1.419, -6.02], [-6.02, 1.419, -6.02], [0.0, 0.0, -6.02], [-8.027, 0.0, -6.02], [-4.013, 0.0, -6.02], [0.0, 4.257, -4.013], [-8.027, 4.257, -4.013], [-4.013, 4.257, -4.013], [-10.033, 2.838, -4.013], [-6.02, 2.838, -4.013], [-2.007, 2.838, -4.013], [-10.033, 1.419, -2.007], [-6.02, 1.419, -2.007], [-2.007, 1.419, -2.007], [-8.027, 0.0, -2.007], [-4.013, 0.0, -2.007], [0.0, 0.0, -2.007], [-8.027, 4.257, 0.0], [-4.013, 4.257, 0.0], [0.0, 4.257, 0.0], [-6.02, 2.838, 0.0], [-2.007, 2.838, 0.0], [-10.033, 2.838, 0.0], [-6.02, 1.419, 2.007], [-2.007, 1.419, 2.007], [-10.033, 1.419, 2.007], [-4.013, 0.0, 2.007], [0.0, 0.0, 2.007], [-8.027, 0.0, 2.007], [-4.013, 4.257, 4.013], [0.0, 4.257, 4.013], [-8.027, 4.257, 4.013], [-2.007, 2.838, 4.013], [-10.033, 2.838, 4.013], [-6.02, 2.838, 4.013], [-2.007, 1.419, 6.02], [-10.033, 1.419, 6.02], [-6.02, 1.419, 6.02], [0.0, 0.0, 6.02], [-8.027, 0.0, 6.02], [-4.013, 0.0, 6.02], [-0.003, 4.238, 8.003], [-10.013, 2.859, 8.019], [-4.033, 4.262, 8.046], [-8.012, 4.278, 8.053], [-2.042, 2.828, 8.04], [-6.014, 2.814, 8.057], [-12.03, 0.087, 9.91], [-2.052, 1.334, 10.003], [-10.032, 1.496, 10.062], [-8.016, 0.067, 10.053], [-5.984, 1.413, 10.098], [-4.041, 5.563, 10.138], [-0.134, 4.442, 11.904], [-1.911, 2.73, 11.986], [-10.106, 3.035, 12.025], [-7.929, 4.291, 12.039], [-4.032, 4.007, 12.121], [-6.072, 2.605, 12.246], [-10.518, 2.03, 14.242], [-1.021, 5.026, 14.188], [-1.098, 2.476, 14.357], [-3.509, 4.827, 14.367], [-7.784, 2.11, 14.449], [-7.437, 5.007, 14.404], [-10.204, 4.805, 14.546], [-5.394, 0.738, 14.948], [-5.556, 3.47, 15.867], [-11.957, 0.836, 16.122], [-10.298, 5.15, 16.773], [-7.416, 2.4, 16.72], [-2.023, 3.05, 17.158], [-8.074, 5.663, 17.147], [-3.686, 0.186, 17.216], [-9.626, 2.828, 17.215], [-1.546, 5.193, 17.381], [-4.115, 2.335, 17.417], [-7.33, 3.47, 17.655], [-10.291, 0.601, 17.71], [-4.404, 3.613, 17.779], [-1.331, 0.787, 17.817], [-5.852, 4.662, 18.556], [-11.889, 1.862, 18.602], [-5.937, 1.77, 18.609], [-11.775, 4.627, 18.616], [-10.36, 2.956, 19.44], [-4.388, 0.143, 19.486], [-1.307, 3.01, 19.473], [-7.355, 0.106, 19.438], [-9.577, 0.704, 19.899], [-3.577, 3.521, 19.91], [-8.114, 3.546, 19.9], [-2.132, 0.691, 19.928], [-4.394, 1.27, 20.392], [-10.353, 4.098, 20.362], [-7.352, 1.26, 20.359], [-1.298, 4.126, 20.38], [-11.866, 5.278, 21.24], [-5.853, 2.425, 21.267], [-5.865, 5.26, 21.227], [-11.86, 2.438, 21.226], [-10.386, 0.74, 22.118], [-4.38, 3.593, 22.14], [-1.317, 0.756, 22.116], [-7.322, 3.577, 22.144], [-9.595, 4.161, 22.554], [-3.6, 1.33, 22.583], [-8.104, 1.319, 22.57], [-2.104, 4.167, 22.564], [-4.377, 4.755, 23.004], [-10.382, 1.898, 22.98], [-7.326, 4.747, 23.0], [-1.315, 1.913, 22.984], [-11.868, 3.047, 23.859], [-5.848, 0.248, 23.896], [-5.85, 3.078, 23.953], [-11.876, 0.212, 23.88]]}, "structure_relaxed_in_r2scan": {"lattice_angstrom": [[0.0, 5.676, 0.0], [-12.04, 0.0, 0.0], [-5.013, -2.193, 44.088]], "species": ["C", "C", "C", "C", "Sc", "Sc", "Sc", "Sc", "C", "C", "C", "C", "Co", "Sc", "Sc", "Co", "C", "C", "C", "C", "Sc", "Sc", "Sc", "Sc", "Ge", "Ge", "Sc", "Ge", "Ge", "Ge", "Ge", "Ge", "Sc", "Ge", "Ge", "Ge", "Ge", "Ge", "Ge", "Ge", "Ge", "Ge", "Ge", "Ge", "Ge", "Ge", "Ge", "Ge", "Ge", "Ge", "Ge", "Ge", "Ge", "Ge", "Ge", "Ge", "Ge", "Ge", "Ge", "Ge", "Ge", "Ge", "Ge", "Ge", "Ge", "Ge", "Ge", "Ge", "Ge", "Ge", "Ge", "Ge", "Ge", "Ge", "Ge", "Ge", "Ge", "Ge", "Ge", "Ge", "Ge", "Ge", "Ge", "Ge", "Ge", "Ge", "Ge", "Ge", "Ge", "Ge", "Ge", "Ge", "Ge", "Ge", "Ge", "Ge", "Ge", "Ge", "Ge", "Ge", "Ge", "Ge", "Ge", "Ge", "Ge", "Ge", "Ge", "Ge", "Ge", "Ge", "Ge", "Ge", "Ge", "Ge", "Sc", "Ge", "Sc", "Ge", "Sc", "Sc", "C", "C", "Sc", "Sc", "Sc", "Sc", "C", "C", "C", "C", "C", "C", "Co", "Co", "Sc", "Sc", "C", "C", "C", "C", "Sc", "Sc", "Sc", "Sc", "C", "C", "C", "C", "Co", "Co", "Sc", "Sc", "C", "C", "C", "C", "Sc", "Sc", "Sc", "Sc", "C", "C", "C", "C", "Co", "Co", "Sc", "Sc"], "cartesian_positions_angstrom": [[-5.483, 0.872, -19.321], [-8.42, 0.873, -19.324], [-2.402, 3.733, -19.249], [-11.503, 3.743, -19.245], [-3.198, 1.441, -18.798], [-4.668, 4.291, -18.808], [-9.225, 4.297, -18.816], [-10.709, 1.455, -18.799], [-5.477, 2.004, -18.448], [-2.413, 4.832, -18.321], [-8.425, 2.004, -18.438], [-11.49, 4.84, -18.33], [-6.945, 3.149, -17.589], [-6.957, 0.266, -17.553], [-0.957, 3.056, -17.442], [-0.942, 0.192, -17.348], [-2.564, 1.522, -16.689], [-5.457, 4.345, -16.679], [-8.437, 4.355, -16.693], [-11.336, 1.586, -16.683], [-4.795, 2.274, -16.282], [-9.095, 2.304, -16.273], [-3.416, 5.154, -16.074], [-10.494, 5.178, -16.122], [-0.961, 4.828, -15.102], [-2.53, 2.467, -14.886], [-6.948, 4.445, -14.969], [-11.45, 2.608, -14.973], [-6.97, 1.526, -14.682], [-9.088, 0.582, -13.6], [-4.594, 0.955, -13.627], [-0.832, 1.462, -13.318], [-11.347, 4.582, -12.874], [-5.67, 2.733, -12.166], [-8.002, 4.226, -12.11], [-3.923, 4.516, -12.158], [-9.8, 2.492, -12.079], [-1.656, 3.359, -11.776], [-6.046, 1.473, -10.028], [-0.106, 5.541, -10.231], [-7.971, 5.585, -10.029], [-4.004, 0.118, -10.04], [-1.958, 1.549, -10.037], [-10.009, 1.276, -9.995], [-5.995, 2.862, -8.012], [-8.012, 4.216, -8.006], [0.003, 4.302, -8.074], [-3.985, 4.296, -8.051], [-10.056, 2.809, -8.045], [-1.981, 2.866, -7.983], [-2.007, 1.419, -6.02], [-10.033, 1.419, -6.02], [-6.02, 1.419, -6.02], [0.0, 0.0, -6.02], [-8.027, 0.0, -6.02], [-4.013, 0.0, -6.02], [0.0, 4.257, -4.013], [-8.027, 4.257, -4.013], [-4.013, 4.257, -4.013], [-10.033, 2.838, -4.013], [-6.02, 2.838, -4.013], [-2.007, 2.838, -4.013], [-10.033, 1.419, -2.007], [-6.02, 1.419, -2.007], [-2.007, 1.419, -2.007], [-8.027, 0.0, -2.007], [-4.013, 0.0, -2.007], [0.0, 0.0, -2.007], [-8.027, 4.257, 0.0], [-4.013, 4.257, 0.0], [0.0, 4.257, 0.0], [-6.02, 2.838, 0.0], [-2.007, 2.838, 0.0], [-10.033, 2.838, 0.0], [-6.02, 1.419, 2.007], [-2.007, 1.419, 2.007], [-10.033, 1.419, 2.007], [-4.013, 0.0, 2.007], [0.0, 0.0, 2.007], [-8.027, 0.0, 2.007], [-4.013, 4.257, 4.013], [0.0, 4.257, 4.013], [-8.027, 4.257, 4.013], [-2.007, 2.838, 4.013], [-10.033, 2.838, 4.013], [-6.02, 2.838, 4.013], [-2.007, 1.419, 6.02], [-10.033, 1.419, 6.02], [-6.02, 1.419, 6.02], [0.0, 0.0, 6.02], [-8.027, 0.0, 6.02], [-4.013, 0.0, 6.02], [0.025, 4.24, 8.004], [-9.998, 2.842, 8.03], [-4.006, 4.243, 8.022], [-8.015, 4.258, 8.043], [-2.01, 2.836, 8.033], [-6.008, 2.824, 8.024], [-12.0, 0.085, 9.912], [-2.007, 1.368, 10.003], [-10.001, 1.48, 10.083], [-8.008, -0.01, 10.078], [-5.979, 1.341, 9.98], [-3.983, 5.584, 10.068], [-0.119, 4.471, 11.923], [-1.874, 2.771, 11.997], [-10.098, 3.021, 12.078], [-7.887, 4.248, 12.14], [-3.966, 4.083, 12.048], [-5.93, 2.619, 12.032], [-10.624, 2.215, 14.36], [-1.15, 5.216, 14.141], [-1.211, 2.555, 14.39], [-3.702, 5.109, 14.248], [-7.922, 2.297, 14.491], [-7.396, 5.269, 14.393], [-10.286, 5.002, 14.503], [-5.401, 1.311, 14.131], [-5.718, 3.546, 15.95], [-12.057, 0.891, 16.166], [-10.395, 5.254, 16.773], [-7.533, 2.51, 16.732], [-2.094, 3.203, 17.201], [-8.193, 5.811, 17.184], [-3.824, 0.331, 17.205], [-9.721, 2.99, 17.226], [-1.687, 5.344, 17.42], [-4.196, 2.464, 17.379], [-7.461, 3.591, 17.696], [-10.382, 0.715, 17.722], [-4.486, 3.732, 17.813], [-1.383, 0.894, 17.894], [-5.923, 4.839, 18.557], [-12.01, 2.011, 18.642], [-6.015, 1.955, 18.64], [-11.874, 4.788, 18.646], [-10.487, 3.089, 19.464], [-4.486, 0.292, 19.504], [-1.401, 3.148, 19.509], [-7.423, 0.255, 19.444], [-9.68, 0.823, 19.925], [-3.672, 3.66, 19.936], [-8.204, 3.664, 19.918], [-2.248, 0.821, 19.964], [-4.504, 1.403, 20.42], [-10.462, 4.217, 20.384], [-7.439, 1.38, 20.372], [-1.384, 4.252, 20.416], [-11.964, 5.408, 21.255], [-5.952, 2.552, 21.284], [-5.953, 5.382, 21.282], [-11.955, 2.558, 21.296], [-10.458, 0.894, 22.148], [-4.475, 3.73, 22.147], [-1.42, 0.9, 22.139], [-7.423, 3.725, 22.147], [-9.67, 4.303, 22.591], [-3.696, 1.461, 22.625], [-8.205, 1.462, 22.612], [-2.216, 4.299, 22.598], [-4.468, 4.873, 23.064], [-10.47, 2.042, 23.045], [-7.428, 4.876, 23.058], [-1.413, 2.04, 23.043], [-11.96, 3.199, 23.916], [-5.947, 0.378, 23.963], [-5.952, 3.226, 23.953], [-11.965, 0.372, 23.887]]}}], "notes_on_the_results": {"notes": ["at electron barriers under 0.28 eV the Fermi level is inside r²SCAN's own conduction band, whose electrons may hold the barrier up", "at hole barriers under 0.02 eV the Fermi level is inside r²SCAN's own valence band, whose holes may hold the barrier up", "in all of its cells the two crystals have mixed, so the interface isn't abrupt: the barrier there is that of the mixed layer found, and not of the contact's own crystal and face, and the interface energy includes the heat of that reaction, as far as this thin cell and short search let it go", "the search could add or remove atoms at the chemical potentials given, as if from a reservoir, and the interface energy includes what that gained; had the two crystals been their only source, with pure elements left over, the same cells would give 1.34 J/m², or less if those elements reacted in turn"]}, "run_times": ["structure search with the learned potential PET-MAD, 3 runs (168 to 225 atoms): 1,097 to 1,294 s each on 16 vCPUs (AMD EPYC).", "r²SCAN relaxation in our DFT code (225 atoms): 222 s on 60 vCPUs (AMD EPYC).", "r²SCAN single point in our DFT code (225 atoms): 785 s on 60 vCPUs (Intel Xeon).", "r²SCAN relaxation in our DFT code (168 atoms): 1,140 s on 16 vCPUs (AMD EPYC).", "r²SCAN single point in our DFT code (168 atoms): 351 s on 16 vCPUs (AMD EPYC)."]}